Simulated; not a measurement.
{"formula": "YCuSn", "space_group": "P6_3/mmc", "property": "orbital make-up of the electronic states", "method": {"name": "r²SCAN, with Löwdin's projections of the states", "program": "our DFT code", "known_error": "In our tests on 61 crystals, our DFT code and VASP agreed within 0.05 eV on a centre and 1 point on a share nine times in ten, but another choice of orbitals often changes a share by 10 to 60% of itself, and typically moves a centre by 0.1 eV, or by 0.3 for an early metal's d and 0.7 for a metal's p."}, "notes": ["Our DFT code projects the states on free atoms' orbitals, made orthogonal by Löwdin's method, and our own script averages over energy, so counts and shares are approximate.", "A shell's centre is the mean energy of the middle 80% of its filled states, over all its element's atoms, and its marks are the means around their 10% and 90% points. Its count includes its share of the bonds, so a formally empty shell has one too.", "Energies are from the Fermi level, and states are counted down to −12 eV, or −17 for Y 4d, Sn 5s and Sn 5p. A shell may have gaps between its marks, so its centre is a mean and needn't be a level. Weight in a distant band can pull a mark far out, and the centre too.", "Densities of states are of both spins, and are converged to about 5%, except beside narrow peaks and in dips. Those at the Fermi level are averaged over about 0.1 eV, so beside a steep edge they take in its tail.", "The rest of the states lies in shells that aren't named, such as most elements' outer s, or in no orbital, as between the atoms. Most metals' empty p shells aren't projected on, so their neighbours' counts and shares take in part of that weight.", "The d shell of Y is wide enough to take in part of the neighbours' states, so its weight in the filled states and at the Fermi level can be too high.", "These states are calculated without spin–orbit coupling, which would split Sn 5p."], "caution": "The crystal's structure or ground state is in some doubt; see the notes after the results.", "values": {"filled_shells": {"Y 4d": {"electrons_per_atom": 2.1, "centre_eV": -2.43, "lower_mark_eV": -6.7, "upper_mark_eV": -0.5}, "Cu 3d": {"electrons_per_atom": 9.7, "centre_eV": -3.26, "lower_mark_eV": -3.9, "upper_mark_eV": -2.5}, "Sn 5s": {"electrons_per_atom": 1.4, "centre_eV": -8.02, "lower_mark_eV": -9.0, "upper_mark_eV": -4.6}, "Sn 5p": {"electrons_per_atom": 3.4, "centre_eV": -2.6, "lower_mark_eV": -4.8, "upper_mark_eV": -0.8}}, "states_at_the_fermi_level_per_eV_per_atom": 0.28, "mean_states_per_eV_per_atom_in_ranges_from_the_fermi_level": {"−1.5 to 0 eV": 0.51, "−0.3 to 0 eV": 0.21, "0 to 0.3 eV": 0.42, "0 to 1.5 eV": 0.44}, "shares_at_the_fermi_level_percent": {"Y 4d": 65, "Sn 5p": 17, "Cu 3d": 9, "Sn 5s": 1, "the rest": 9}, "states_at_the_fermi_level_per_eV_per_atom_of_its_element": {"Y 4d": 0.54, "Cu 3d": 0.076, "Sn 5s": 0.007, "Sn 5p": 0.14}}, "structure": {"cell": {"a": 4.466, "c": 7.599}, "sites": [["Y", "2a", 0, 0, 0], ["Cu", "2c", "1/3", "2/3", 0.25], ["Sn", "2d", "1/3", "2/3", 0.75]], "relaxed_in": "r²SCAN", "starting_structure": "a calculated one from the Open Quantum Materials Database"}, "ground_state": {"method": "r²SCAN", "program": "our DFT code", "energy_above_hull_meV_per_atom": 50, "magnetic_order": "none"}, "notes_on_the_results": {"notes": ["Within 1.5 eV of the Fermi level the density of states, per eV and atom and averaged over about 0.1 eV, is highest (0.76) at −0.70 eV. Within 1.5 eV of the Fermi level it is lowest (0.19) at −0.25 eV.", "The remaining notes are on the crystal's structure and ground state.", "The crystal lies 50 meV per atom above another structure of this formula, one from our own calculations in space group F-43m."]}, "run_times": {"this_property": ["Our DFT code, r²SCAN single point with density of states (6 atoms, 405 k-points, 2,601-point k-mesh for the density of states): 48 s on 4 vCPUs (Intel Xeon)."]}}